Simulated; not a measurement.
{"formula": "TaNbW2S8", "space_group": "Pmm2", "property": "band gap", "method": {"name": "HSE06, without phonons or spin–orbit coupling, but for the values that name the coupling", "program": "dft", "known_error": "In our tests HSE06 closed several narrow gaps, of up to 0.3 eV, and an optical one of 0.75 eV. A zero can also be false where the real crystal has a lower symmetry."}, "notes": ["The calculation keeps the crystal's symmetry, so it could miss a gap that needs orbitals or charges to order, or atoms to pair."], "values": {"band_gap_eV": 0.0, "band_gap_with_spin_orbit_eV": 0.0}, "structure": {"cell": {"a": 3.257, "b": 12.291, "c": 5.651}, "sites": [["Ta", "1a", 0, 0, 0], ["Nb", "1b", 0, 0.5, 0.3455], ["W", "1c", 0.5, 0, 0.508], ["W", "1d", 0.5, 0.5, 0.8352], ["S", "2g", 0, 0.1245, 0.3423], ["S", "2g", 0, 0.3757, 1.001], ["S", "2h", 0.5, 0.127, 0.8344], ["S", "2h", 0.5, 0.3725, 0.5117]], "relaxed_in": "r²SCAN+rVV10", "starting_structure": "a calculated one, made by putting other elements into a structure from the Materials Project or the Crystallography Open Database and relaxing it with the learned potential PET-OMat"}, "ground_state": {"method": "r²SCAN+rVV10", "program": "dft", "energy_above_hull_meV_per_atom": 15, "band_gap_eV": 0.0, "band_gap_with_spin_orbit_eV": 0.0, "magnetic_order": "none"}, "notes_on_the_results": {"notes": ["When HSE06 is made self-consistent with spin–orbit coupling, there is still no gap."]}, "run_times": {"this_property": ["HSE06 single point with band energies (12 atoms, 64 k-points, bands at 3 k-points): 33 s on 16 vCPUs (AMD EPYC).", "HSE06 single point (12 atoms, 64 k-points): 24 s on 16 vCPUs (AMD EPYC).", "r²SCAN+SOC single point with band energies (12 atoms, 112 k-points, with a search for the band edges over many further k-points): 15 s on 16 vCPUs (AMD EPYC).", "HSE06+SOC single point with band energies (12 atoms, 64 k-points, bands at 1 k-point): 2.0 min on 32 vCPUs (AMD EPYC).", "r²SCAN single point (12 atoms, 40 k-points): 12 s on 4 vCPUs (AMD EPYC).", "r²SCAN single point (12 atoms, 396 k-points): 13 s on 16 vCPUs (AMD EPYC).", "r²SCAN single point with band energies (12 atoms, 216 k-points, bands at 202 k-points): 21 s on 16 vCPUs (AMD EPYC).", "Together these used 94 vCPU-minutes."]}}